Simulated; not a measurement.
{"formula": "Y6BiAs3Se2", "space_group": "C2/m", "property": "electric field gradients and quadrupole couplings", "method": {"name": "r²SCAN+rVV10", "program": "dft", "known_error": "In our tests on 74 crystals, 83 quadrupole couplings of various elements lay typically 10% from the measured ones, and within 25% four times in five, though small ones can be far off."}, "notes": ["The gradients are for atoms at rest. Vzz is the tensor's principal value of largest size. A coupling is the size of eQVzz/h, for the isotope's tabulated quadrupole moment Q (Stone, IAEA, INDC(NDS)-0833, 2021, and for Bi arXiv:2503.19488). A site's number counts its element's sites in the structure's order. The gradients are calculated with harder PAW data than usual, which can change the gradients at elements other than Bi by about a tenth.", "Spin–orbit coupling is left out, which can move the gradients at and beside Bi. In our tests it moved some heavy elements' by next to nothing, and Bi's in Bi₂Se₃ by over half."], "structure": {"cell": {"a": 18.117, "b": 4.139, "c": 8.335, "beta": 103.76}, "sites": [["Y", "4i", 0.1644, 0, 0.5902], ["Y", "4i", 0.1729, 0, 0.078], ["Y", "4i", 0.4982, 0, 0.2655], ["Bi", "2a", 0, 0, 0], ["As", "2c", 0, 0, 0.5], ["As", "4i", 0.3337, 0, 0.1689], ["Se", "4i", 0.3313, 0, 0.6637]], "relaxed_in": "r²SCAN+rVV10", "starting_structure": "a calculated one from the Alexandria database"}, "values": {"sites": {"Y1": {"Vzz_1e21_V_per_m2": 0.45, "asymmetry": 0.5}, "Y2": {"Vzz_1e21_V_per_m2": -4.28, "asymmetry": 0.06}, "Y3": {"Vzz_1e21_V_per_m2": 4.27, "asymmetry": 0.02}, "Bi": {"Vzz_1e21_V_per_m2": 3.83, "asymmetry": 0.39, "Vzz_axis": "at 75° to its shortest bond (to Y)", "isotope": "209Bi", "quadrupole_coupling_size_MHz": 39.1, "highest_NQR_line_MHz": 6.43}, "As1": {"Vzz_1e21_V_per_m2": 2.0, "asymmetry": 0.64, "isotope": "75As", "quadrupole_coupling_size_MHz": 15.0, "highest_NQR_line_MHz": 8.0}, "As2": {"Vzz_1e21_V_per_m2": 1.02, "asymmetry": 0.76, "isotope": "75As", "quadrupole_coupling_size_MHz": 7.66, "highest_NQR_line_MHz": 4.18}, "Se": {"Vzz_1e21_V_per_m2": -1.32, "asymmetry": 0.12}}}, "ground_state": {"method": "r²SCAN+rVV10", "program": "dft", "energy_above_hull_meV_per_atom": 27, "magnetic_order": "none"}, "notes_on_the_results": {"notes": ["By Löwdin's projections, Bi's p orbital along the axis of Vzz holds 1.33 electrons, and the two across it 1.31 each on average. These counts move charge from anions to cations, so they compare only between sites with like neighbours, and to about 0.03 electron. In our tests an imbalance of under 0.2 electron followed the gradient poorly.", "At Y1, Y2, Y3, As1, As2 and Se, a coarser mesh of k-points may change the gradient by up to a quarter, or by 0.04 × 10²¹ V/m² where it is small."]}, "run_times": {"this_property": ["r²SCAN+rVV10 single point with electric field gradients, 2 runs (12 atoms, 800 eV cutoff): 29 s (288 k-points) and 91 s (600 k-points) on 16 vCPUs (AMD EPYC).", "r²SCAN+rVV10 single point (12 atoms, 288 k-points): 28 s on 16 vCPUs (AMD EPYC).", "Together these used 39 vCPU-minutes."]}}